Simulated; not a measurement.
{"formula": "KBaI2Br", "space_group": "Cmcm", "property": "orbital make-up of the electronic states", "method": {"name": "r²SCAN+rVV10, with Löwdin's projections of the states", "program": "our DFT code", "known_error": "In our tests on 61 crystals, our DFT code and VASP agreed within 0.05 eV on a centre and 1 point on a share nine times in ten, but another choice of orbitals often changes a share by 10 to 60% of itself, and typically moves a centre by 0.1 eV, or by 0.3 for an early metal's d and 0.7 for a metal's p."}, "notes": ["Our DFT code projects the states on free atoms' orbitals, made orthogonal by Löwdin's method, and our own script averages over energy, so counts and shares are approximate.", "A shell's centre is the mean energy of the middle 80% of its filled states, over all its element's atoms, and its marks are the means around their 10% and 90% points. Its count includes its share of the bonds, so a formally empty shell has one too.", "Energies are from the valence-band top, and states are counted down to −17 eV. A shell may have gaps between its marks, so its centre is a mean and needn't be a level. Weight in a distant band can pull a mark far out, and the centre too.", "The shares of the highest filled and the lowest empty state are means over any states that are degenerate with them. Those within 0.3 eV can differ, since a flatter band nearby can outweigh that state.", "The rest of the states lies in shells that aren't named, such as most elements' outer s, or in no orbital, as between the atoms. Most metals' empty p shells aren't projected on, so their neighbours' counts and shares take in part of that weight.", "The empty d shell of Ba is projected on for the shares, and not for the counts.", "The d shell of Ba is wide enough to take in part of the neighbours' states, so its weight in the filled states can be too high.", "These states are calculated without spin–orbit coupling, which would split Ba 5p, Br 4p and I 5p.", "The remaining notes are on the crystal's structure and ground state.", "The gap of a halide in r²SCAN+rVV10 is typically 25 to 35% too narrow, by our tests.", "With spin–orbit coupling a gap in r²SCAN+rVV10 is usually too narrow, so it needn't be nearer the real one than the gap without."], "structure": {"cell": {"a": 4.88, "b": 15.531, "c": 11.41}, "sites": [["K", "4c", 0, 0.2669, 0.25], ["Ba", "4a", 0, 0, 0], ["I", "8f", 0, 0.3526, 0.5654], ["Br", "4c", 0, 0.9094, 0.25]], "relaxed_in": "r²SCAN+rVV10", "starting_structure": "a calculated one from the Alexandria database"}, "values": {"filled_shells": {"K 3p": {"electrons_per_atom": 6.0, "centre_eV": -12.6, "lower_mark_eV": -12.6, "upper_mark_eV": -12.5}, "Ba 5p": {"electrons_per_atom": 6.0, "centre_eV": -11.91, "lower_mark_eV": -12.3, "upper_mark_eV": -11.1}, "I 5p": {"electrons_per_atom": 5.7, "centre_eV": -0.93, "lower_mark_eV": -1.7, "upper_mark_eV": -0.3}, "Br 4p": {"electrons_per_atom": 5.8, "centre_eV": -1.6, "lower_mark_eV": -2.1, "upper_mark_eV": -1.0}}, "shares_within_0.3_eV_of_the_valence_band_top_percent": {"I 5p": 92, "Br 4p": 4, "Ba 5d": 3, "the rest": 1}, "shares_within_0.3_eV_of_the_conduction_band_bottom_percent": {"Ba 5d": 82, "I 5p": 4, "the rest": 14}, "shares_of_the_highest_filled_state_percent": {"I 5p": 97, "Br 4p": 2, "the rest": 1}, "shares_of_the_lowest_empty_state_percent": {"Ba 5d": 81, "I 5p": 3, "the rest": 16}}, "ground_state": {"method": "r²SCAN+rVV10", "program": "our DFT code", "energy_above_hull_meV_per_atom": 85, "magnetic_order": "none"}, "notes_on_the_results": {"notes": ["The highest energy at which K 3p holds most of the states is −12.54 eV, and the next band begins 0.20 eV above that. The highest energy at which Ba 5p holds most of the states is −11.44 eV, and the next band begins 0.20 eV above that."]}, "run_times": {"this_property": ["Our DFT code, r²SCAN+rVV10 single point with density of states, 2 runs (10 atoms, 108 k-points, 720-point k-mesh for the density of states): 52 to 63 s each on 16 vCPUs (Intel Xeon).", "Of these, the runs added for the analysis of the shells (methods run: r²SCAN+rVV10) used 17 vCPU-minutes.", "Of these, the runs added for the analysis of the band edges (methods run: r²SCAN+rVV10) used 14 vCPU-minutes.", "A calculation may also rest on runs that weren't added for it."]}}